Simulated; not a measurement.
{"formula": "La2Cu3InSn4", "space_group": "P-4m2", "property": "relaxed structure and formation energy", "method": {"name": "r²SCAN", "program": "dft", "known_error": "On alloys and other crystals with few anions or none in our tests, it missed measured formation enthalpies by 0.05 eV per atom and volumes by 1.5% on average. Its competing phases and elements may have used any of our builds. Put on one zero, their energies agreed within 0.13 meV per atom in nine of ten, but about one magnetic run in fifty ended in another state."}, "notes": ["A learned potential took the relaxation's first steps, and DFT finished it. No distortion of lower symmetry was looked for, except any that an order of spins or orbitals brings, so the crystal may be unstable against one.", "The values with spin–orbit coupling rest on a further run, with no atom moved. All the others leave it out.", "The hull is built from a list of measured and predicted phases of these elements, in the same method. Most of those were relaxed by a learned potential and then loosely by DFT, which in a few left the potential's cell as it was.", "In our tests the cohesive energies of 22 transition metals missed by 0.4 eV per atom on average, and a compound carries its elements' errors in proportion.", "The states at the Fermi level are averaged over about 0.1 eV.", "A label such as Cu1 counts that element's sites, in the structure's order.", "Our list of phases has no other structure of this formula, so none was compared.", "r²SCAN puts grey tin, the reference for Sn, about 0.1 eV per atom too far below white tin, the metal (against the real difference in Mehl et al., arXiv:2010.07168). So a metal's formation energy can be about 0.1 eV too high for each Sn atom, as our fit to measured intermetallics also finds, with a wide scatter. That changes its energy above the hull only where elemental Sn is a competing phase."], "structure": {"cell": {"a": 4.527, "c": 11.189}, "sites": [["La", "2g", 0, 0.5, 0.2589], ["Cu", "1a", 0, 0, 0], ["Cu", "2g", 0, 0.5, 0.6247], ["In", "1b", 0.5, 0.5, 0], ["Sn", "1c", 0.5, 0.5, 0.5], ["Sn", "1d", 0, 0, 0.5], ["Sn", "2g", 0, 0.5, 0.8499]], "relaxed_in": "r²SCAN", "before_relaxation": {"source": "a calculated one from the Alexandria database", "space_group": "P-4m2", "cell": {"a": 4.562, "c": 11.248}, "sites": [["La", "2g", 0, 0.5, 0.2585], ["Cu", "1a", 0, 0, 0], ["Cu", "2g", 0, 0.5, 0.6247], ["In", "1b", 0.5, 0.5, 0], ["Sn", "1c", 0.5, 0.5, 0.5], ["Sn", "1d", 0, 0, 0.5], ["Sn", "2g", 0, 0.5, 0.8497]]}}, "values": {"formation_energy_eV_per_atom": -0.462, "energy_above_hull_meV_per_atom": 35, "cohesive_energy_eV_per_atom": 3.96, "band_gap_eV": 0.0, "states_at_fermi_level_per_eV_per_atom": 0.16, "unenhanced_sommerfeld_coefficient_mJ_per_K2_per_mol_of_atoms": 0.38, "density_g_per_cm3": 7.66, "volume_Å3_per_atom": 22.93, "magnetic_order": "none", "formation_energy_with_spin_orbit_eV_per_atom": -0.464, "band_gap_with_spin_orbit_eV": 0.0, "states_at_fermi_level_with_spin_orbit_per_eV_per_atom": 0.14, "dimensions_of_bonding": 3, "is_polar": false, "nearest_neighbours_Å": {"Cu–Sn": 2.52, "In–Sn": 2.82, "La–Sn": 3.42}, "neighbours": {"La": "8 Sn (4 at 3.42 and 4 at 3.52 Å), 6 Cu (4 at 3.46 and 2 at 3.68 Å) and 2 In at 3.68 Å", "Cu1": "4 Sn at 2.82 Å, 4 In at 3.20 Å and 4 La at 3.68 Å", "Cu2": "5 Sn (1 at 2.52 and 4 at 2.66 Å) and 4 La at 3.46 Å", "In": "4 Sn at 2.82 Å, 4 Cu at 3.20 Å and 4 La at 3.68 Å", "Sn1 and Sn2": "4 Cu at 2.66 Å, 4 Sn at 3.20 Å and 4 La at 3.52 Å [distorted cuboctahedron]", "Sn3": "3 Cu (1 at 2.52 and 2 at 2.82 Å), 2 In at 2.82 Å and 4 La at 3.42 Å"}, "lowest_mixture_of_other_formulas": [{"formula": "LaCu2Sn2", "space_group": "P4/nmm", "share_of_atoms": 0.7, "formation_energy_eV_per_atom": -0.501, "structure_is_from": "the Materials Project"}, {"formula": "LaInSn2", "space_group": "P4/mmm", "share_of_atoms": 0.24, "formation_energy_eV_per_atom": -0.595, "structure_is_from": "OQMD"}, {"formula": "CuIn2", "space_group": "Fm-3m", "share_of_atoms": 0.06, "formation_energy_eV_per_atom": -0.078, "structure_is_by_analogy": true}], "energy_above_that_mixture_meV_per_atom": 35}, "notes_on_the_results": {"notes": ["The formation energy is relative to double hcp La, fcc Cu, tetragonal In and grey Sn.", "No lower state came from starting with parallel spins.", "It has no gap, as the valence and conduction bands overlap, by at least 0.34 eV.", "With spin–orbit coupling it has no gap, as the valence and conduction bands overlap by at least 0.30 eV. Without it there is none, as they overlap by at least 0.34 eV. The two overlaps come from different k-points, so a change in them needn't all be the coupling's."]}, "run_times": {"relaxation_and_ground_state": ["The learned potential PET-MAD, first guess at the structure, which DFT may not use (10 atoms): 14 s on 4 vCPUs (Intel Xeon).", "r²SCAN single point, 5 runs (10 atoms): from 12 s (128 k-points, light settings) to 26 s (384 k-points) on 4 vCPUs (AMD EPYC), summing to 96 s.", "r²SCAN relaxation (10 atoms, 192 k-points, 5 steps): 14 s on 16 vCPUs (AMD EPYC).", "r²SCAN single point with band energies, 2 runs (10 atoms, 196 k-points): 17 s (bands at 121 k-points) and 25 s (bands at 329 k-points) on 16 vCPUs.", "r²SCAN single point with band energies (10 atoms, 196 k-points, bands at 65 k-points): 29 s on 4 vCPUs (AMD EPYC).", "r²SCAN single point with density of states (10 atoms, 147 k-points, 1,176-point k-mesh for the density of states): 14 s on 16 vCPUs (AMD EPYC).", "r²SCAN+SOC single point with density of states (10 atoms, 147 k-points, 1,176-point k-mesh for the density of states): 48 s on 16 vCPUs (AMD EPYC).", "r²SCAN+SOC single point with band energies (10 atoms, 147 k-points, bands at 11 k-points): 17 s on 16 vCPUs (AMD EPYC).", "Together these used 45 vCPU-minutes."]}}